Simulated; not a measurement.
{"guest": "Rh", "face": "Al₃Sc(111)", "about": "Rh in place of Sc, from the face inwards. That bears on whether it gathers at the face of a growing film of Al3Sc, or is buried in it. The face was cut from the crystal with a = 4.09 Å, with Al and Sc outermost.", "method": "Plane-wave PAW DFT in VASP 6.6.1, with its usual datasets at 450 eV. rev-vdW-DF2 made the structures, from the proposals of the learned potential PET-MAD. RPBE, BEEF-vdW and r²SCAN+rVV10 are single points on those, with all lengths scaled to each one's own lattice. The face is an ideal one, in a small cell with no other defect, and energies are electronic unless they say otherwise. The slab is Al54Sc18, 12.0 Å thick with its lowest 24 atoms held, in a cell of 0.87 nm² by 25.3 Å. Its k-mesh is 2×2 shifted for structures and 4×4 shifted for energies, which are extrapolated from a Gaussian smearing of 0.2 eV, and have a dipole correction. The slab's runs have no spin, and each state was tested for a magnet from one start in rev-vdW-DF2. Against rev-vdW-DF2's, lengths are +1.1% in RPBE, +0.1% in BEEF-vdW, -0.3% in r²SCAN+rVV10. The guest is counted from solid Rh, and the atom that it replaces from solid Sc, which needn't be in equilibrium with this compound.", "search": "One Sc atom was replaced in each of 3 of its planes. At each site, PET-MAD relaxed 32 starts up to 1.5 Å off the site, and DFT the lowest one or two that stayed within 2.4 Å of it and left the other atoms on theirs. Any structure in which whole planes of the film had slid was set aside, even if lower, since these values are for the unfaulted film. The guest may be lower between the atoms, on top of the face, or where a neighbour has filled the site, none of which is sought here, and nor is any barrier.", "known_errors": ["Our check against measurements, mostly quoted ones, had only lone atoms in pure metals, with no halogen and only two on a lattice site. It added the interstitials' zero-point energies. For the deepest H's energy against the enthalpy of solution in the bulk, in 14 cases (H), rev-vdW-DF2 was off by a mean 0.11 eV (24% of their mean size), and by 21% in the changes between them, which met our mark. The first figure is 42% in RPBE, 52% in BEEF-vdW and 23% in r²SCAN+rVV10. For the face's state against the deepest, beside the enthalpy of segregation, in 15 cases (C, S, Si and H), rev-vdW-DF2 was off by a mean 0.29 eV (23% of their mean size), and by 56% in the changes between them, which missed our mark. The first figure is 25% in RPBE, 25% in BEEF-vdW and 30% in r²SCAN+rVV10. Those on a lattice site were off by 0.70 eV (50%) and 0.75 eV (79%), against measurements that we had marked beforehand as weak.", "In random samples, the differences between a case's states and tops moved by a mean 0.01 eV (1% of their mean size) and at most 0.10 eV, in 174 cases, with two more k-points each way in rev-vdW-DF2. Lone atoms' formation energies then moved by a mean 0.01 eV (1% of their mean size) and at most 0.14 eV, in 171 cases. The Bader charges' grid wasn't tested.", "Our DFT code, a second code with its own datasets, differed on the energies between states and tops by a mean 0.02 eV (1% of their mean size) and at most 0.14 eV, in 122 cases, and in r²SCAN+rVV10 by a mean 0.02 eV (1% of their mean size) and at most 0.15 eV, in 122 cases. It didn't repeat the formation energies.", "On lattice sites, a larger slab moved those differences in rev-vdW-DF2 by a mean 0.11 eV (13% of their mean size) and at most 0.53 eV, in 18 cases, and the formation energies by a mean 0.09 eV (5% of their mean size) and at most 0.59 eV, in 20 cases.", "Between the atoms, a larger slab moved those differences in rev-vdW-DF2 by a mean 0.08 eV (4% of their mean size) and at most 0.37 eV, in 9 cases, and the formation energies by a mean 0.05 eV (4% of their mean size) and at most 0.20 eV, in 9 cases.", "With three times the starts, on the same potential, 1 of 119 states and 1 of 15 tops were new or over 0.05 eV lower."], "sites": [{"site_under_the_outermost_atoms_Å": 0.2, "the_guest_lies": "in the site", "formation_energy_eV": {"rev-vdW-DF2": 0.19, "RPBE": 0.09, "BEEF-vdW": 0.04, "r²SCAN+rVV10": 0.16, "range": "0.15 eV, 125% of their mean size", "signs": "agree"}, "energy_over_that_at_4.9_Å_eV": {"rev-vdW-DF2": -0.84, "RPBE": -0.71, "BEEF-vdW": -0.86, "r²SCAN+rVV10": -0.95, "range": "0.24 eV, 29% of their mean size", "signs": "agree"}, "in_rev-vdW-DF2": {"move_off_the_site_Å": 0.45, "height_over_the_clean_face's_outermost_atoms_Å": -0.66, "nearest_neighbours_Å": {"Al": [2.47, 2.57, 2.57, 2.76, 2.76, 2.9, 2.9]}, "bader_charge_e": -2.15, "largest_move_of_a_film_atom_Å": 0.1, "it_and_its_neighbours_Å": "Rh 0.00 0.00 -0.66; Al -0.77 -1.34 -2.59; Al -0.75 1.59 -2.54; Al 1.76 0.14 -2.54; Al -2.37 -1.30 -0.10; Al 0.06 -2.71 -0.10; Al -2.36 1.57 -0.08; Al 2.55 -1.26 -0.07"}}, {"site_under_the_outermost_atoms_Å": 2.6, "the_guest_lies": "in the site", "formation_energy_eV": {"rev-vdW-DF2": 0.45, "RPBE": 0.24, "BEEF-vdW": 0.28, "r²SCAN+rVV10": 0.48, "range": "0.24 eV, 66% of their mean size", "signs": "agree"}, "energy_over_that_at_4.9_Å_eV": {"rev-vdW-DF2": -0.58, "RPBE": -0.56, "BEEF-vdW": -0.62, "r²SCAN+rVV10": -0.64, "range": "0.08 eV, 13% of their mean size", "signs": "agree"}, "in_rev-vdW-DF2": {"move_off_the_site_Å": 0.45, "height_over_the_clean_face's_outermost_atoms_Å": -2.94, "nearest_neighbours_Å": {"Al": [2.51, 2.57, 2.61, 2.67, 2.72, 2.76, 2.95, 3.03, 3.04]}, "bader_charge_e": -2.24, "largest_move_of_a_film_atom_Å": 0.22, "it_and_its_neighbours_Å": "Rh 0.00 0.00 -2.94; Al -0.90 -1.18 -4.97; Al 1.60 0.29 -4.93; Al -0.05 -2.58 -2.55; Al 2.39 -1.12 -2.54; Al -0.87 1.69 -4.88; Al -2.50 -1.10 -2.55; Al 2.37 1.72 -2.54; Al 0.74 -1.08 -0.20; Al -2.48 1.70 -2.53"}}, {"site_under_the_outermost_atoms_Å": 4.9, "the_guest_lies": "in the site", "formation_energy_eV": {"rev-vdW-DF2": 1.03, "RPBE": 0.8, "BEEF-vdW": 0.9, "r²SCAN+rVV10": 1.12, "range": "0.32 eV, 33% of their mean size", "signs": "agree"}, "in_rev-vdW-DF2": {"move_off_the_site_Å": 0.62, "height_over_the_clean_face's_outermost_atoms_Å": -4.53, "nearest_neighbours_Å": {"Al": [2.52, 2.52, 2.54, 2.54, 2.77, 2.84, 2.84, 2.9]}, "bader_charge_e": -2.43, "largest_move_of_a_film_atom_Å": 0.16, "it_and_its_neighbours_Å": "Rh 0.00 0.00 -4.53; Al -1.45 -0.37 -2.51; Al 1.05 1.08 -2.51; Al -2.28 1.05 -4.93; Al 0.23 2.50 -4.94; Al 1.03 -1.76 -2.65; Al -2.17 -1.78 -4.94; Al 2.64 0.99 -4.94; Al -0.56 0.98 -7.21"}}], "run_times": ["rev-vdW-DF2 single points on a crystal at several volumes in VASP, 3 runs (1 to 4 atoms): 361 to 442 s each on 16 vCPUs (AMD EPYC).", "RPBE single points on a crystal at several volumes in VASP, 3 runs (1 to 4 atoms): 28 to 56 s each on 16 vCPUs (AMD EPYC, Intel Xeon).", "BEEF-vdW single points on a crystal at several volumes in VASP, 3 runs (1 to 4 atoms): 242 to 589 s each on 16 vCPUs (AMD EPYC, Intel Xeon).", "r²SCAN+rVV10 single points on a crystal at several volumes in VASP, 3 runs (1 to 4 atoms): 82 to 231 s each on 16 vCPUs (AMD EPYC).", "a search with the learned potential PET-MAD, 4 runs (72 atoms): 64 to 119 s each on 16 vCPUs (AMD EPYC).", "rev-vdW-DF2 relaxation of a slab in VASP, with the learned potential PET-MAD choosing the steps, 7 runs (72 atoms): 397 to 795 s each on 16 vCPUs (AMD EPYC, Intel Xeon).", "rev-vdW-DF2 single point on a slab in VASP, with Bader's charges by critic2, 5 runs (72 atoms): 539 to 1,046 s each on 16 vCPUs (AMD EPYC, Intel Xeon).", "RPBE, BEEF-vdW and r²SCAN+rVV10 single points on a slab in VASP, 4 runs (72 atoms): 2,449 to 4,460 s each on 16 vCPUs (AMD EPYC, Intel Xeon).", "rev-vdW-DF2 test for spin in VASP, 4 runs (72 atoms): 769 to 999 s each on 16 vCPUs (AMD EPYC)."]}